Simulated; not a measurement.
{"formula": "Mn3OF5", "space_group": "P1", "property": "electric field gradients and quadrupole couplings", "method": {"name": "r²SCAN+U (U = 1.7 eV on Mn)", "program": "dft", "known_error": "In our tests on 74 crystals, none a known magnet or with a U, 83 quadrupole couplings lay typically 10% from the measured ones, but small ones can be far off, and in four salts with nearly degenerate d orbitals Fe's Mössbauer splittings were mostly 1.6 to 3 times too large."}, "notes": ["The gradients are for atoms at rest. Vzz is the tensor's principal value of largest size. A coupling is the size of eQVzz/h, for the isotope's tabulated quadrupole moment Q (Stone, IAEA, INDC(NDS)-0833, 2021). A site's number counts its element's sites in the structure's order.", "The gradients are those of the magnetic state, whose order, uneven filling of the orbitals or slight distortion can give a site a gradient or an asymmetry that the structure's symmetry forbids. Where it makes a site's atoms differ, the largest is given. An NQR line leaves out the hyperfine field of that order, which would split it.", "The remaining notes are on the crystal's structure and ground state.", "In our tests on five chlorides and bromides, the gap in r²SCAN with a U was up to 1.5 eV too narrow. We have tested no fluoride, whose gap may be several eV too narrow.", "r²SCAN+U can choose the wrong magnetic order, or give one to a crystal that really has none."], "caution": "Some of these results are doubtful; see the notes after them.", "structure": {"cell": {"a": 5.748, "b": 5.791, "c": 7.436, "alpha": 73.98, "beta": 74.02, "gamma": 72.06}, "sites": [["Mn", "1a", 0, 0, 0], ["Mn", "1a", 0.0036, 0.9844, 0.4759], ["Mn", "1a", 0.2966, 0.3056, 0.1489], ["Mn", "1a", 0.3237, 0.311, 0.6683], ["Mn", "1a", 0.6621, 0.6473, 0.8211], ["Mn", "1a", 0.6811, 0.6012, 0.3115], ["O", "1a", 0.22, 0.2327, 0.953], ["O", "1a", 0.975, 0.2965, 0.3162], ["F", "1a", 0.0357, 0.6481, 0.6393], ["F", "1a", 0.0806, 0.0896, 0.6806], ["F", "1a", 0.3006, 0.6809, 0.9925], ["F", "1a", 0.3724, 0.9094, 0.3236], ["F", "1a", 0.4079, 0.3904, 0.3519], ["F", "1a", 0.5809, 0.5278, 0.6117], ["F", "1a", 0.6341, 0.008, 0.6438], ["F", "1a", 0.6572, 0.282, 0.0066], ["F", "1a", 0.7813, 0.7455, 0.021], ["F", "1a", 0.8992, 0.8517, 0.3]], "relaxed_in": "r²SCAN+U (U = 1.7 eV on Mn)", "starting_structure": "a calculated one from the Materials Project"}, "values": {"sites": {"Mn1": {"Vzz_1e21_V_per_m2": -5.33, "asymmetry": 0.84, "Vzz_axis": "along its bonds to F and O", "isotope": "55Mn", "quadrupole_coupling_size_MHz": 42.6, "highest_NQR_line_MHz": 11.6}, "Mn2": {"Vzz_1e21_V_per_m2": 3.66, "asymmetry": 0.21, "Vzz_axis": "along its bonds to F and O", "isotope": "55Mn", "quadrupole_coupling_size_MHz": 29.2, "highest_NQR_line_MHz": 8.67}, "Mn3": {"Vzz_1e21_V_per_m2": 1.06, "asymmetry": 0.54, "Vzz_axis": "at 80° to its shortest bond (to O)", "isotope": "55Mn", "quadrupole_coupling_size_MHz": 8.46, "highest_NQR_line_MHz": 2.41}, "Mn4": {"Vzz_1e21_V_per_m2": -2.63, "asymmetry": 0.42, "Vzz_axis": "towards a neighbouring O", "isotope": "55Mn", "quadrupole_coupling_size_MHz": 21.0, "highest_NQR_line_MHz": 6.11}, "Mn5": {"Vzz_1e21_V_per_m2": 4.19, "asymmetry": 0.25, "Vzz_axis": "at 87° to its shortest bond (to F)", "isotope": "55Mn", "quadrupole_coupling_size_MHz": 33.4, "highest_NQR_line_MHz": 9.91}, "Mn6": {"Vzz_1e21_V_per_m2": 3.08, "asymmetry": 0.64, "Vzz_axis": "at 86° to its shortest bond (to O)", "isotope": "55Mn", "quadrupole_coupling_size_MHz": 24.6, "highest_NQR_line_MHz": 6.92}, "O1": {"Vzz_1e21_V_per_m2": 8.7, "asymmetry": 0.51, "isotope": "17O", "quadrupole_coupling_size_MHz": 5.39, "highest_NQR_line_MHz": 1.54}, "O2": {"Vzz_1e21_V_per_m2": -10.8, "asymmetry": 0.54, "isotope": "17O", "quadrupole_coupling_size_MHz": 6.7, "highest_NQR_line_MHz": 1.91}, "F1": {"Vzz_1e21_V_per_m2": -7.56, "asymmetry": 0.93}, "F2": {"Vzz_1e21_V_per_m2": 7.34, "asymmetry": 0.76}, "F3": {"Vzz_1e21_V_per_m2": -5.94, "asymmetry": 0.1}, "F4": {"Vzz_1e21_V_per_m2": -6.27, "asymmetry": 0.88}, "F5": {"Vzz_1e21_V_per_m2": 7.41, "asymmetry": 0.95}, "F6": {"Vzz_1e21_V_per_m2": -6.2, "asymmetry": 0.55}, "F7": {"Vzz_1e21_V_per_m2": -6.29, "asymmetry": 0.25}, "F8": {"Vzz_1e21_V_per_m2": -7.03, "asymmetry": 0.72}, "F9": {"Vzz_1e21_V_per_m2": -6.33, "asymmetry": 0.2}, "F10": {"Vzz_1e21_V_per_m2": 6.91, "asymmetry": 1.0}}}, "ground_state": {"method": "r²SCAN+U", "program": "dft", "energy_above_hull_meV_per_atom": 36, "magnetic_order": "antiferromagnetic"}, "notes_on_the_results": {"notes": ["By Löwdin's projections, Mn1's d orbitals hold 5.20 electrons, and dxy + dx²−y² − (dxz + dyz)/2 − dz² is −0.03, with z along the axis of Vzz; Mn2's d orbitals hold 4.97 electrons, and dxy + dx²−y² − (dxz + dyz)/2 − dz² is +0.30, with z along the axis of Vzz; Mn5's d orbitals hold 5.18 electrons, and dxy + dx²−y² − (dxz + dyz)/2 − dz² is +0.02, with z along the axis of Vzz. These counts move charge from anions to cations, so they compare only between sites with like neighbours, and to about 0.03 electron. A positive imbalance makes Vzz more positive, but uneven p orbitals, which aren't counted, often outweigh it.", "Where the asymmetry is near 1, Vzz's sign and axis say little.", "The remaining notes are on the crystal's structure and ground state.", "Another structure of this formula, one from the Materials Project in space group C2/m, lies 15 meV per atom below the crystal.", "The electrons with a U may settle in several states, and this is the lowest that a search found in this cell."]}, "run_times": {"this_property": ["r²SCAN+U single point with electric field gradients (36 atoms, 105 k-points, spin-polarised): 2.2 min on 16 vCPUs (AMD EPYC).", "r²SCAN+U single point (36 atoms, 105 k-points, spin-polarised): 6.3 min on 16 vCPUs (Intel Xeon).", "Together these used 2.3 vCPU-hours."]}}